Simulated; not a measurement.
{"formula": "AgScV2O7", "space_group": "C2", "property": "relaxed structure and formation energy", "method": {"name": "r²SCAN", "program": "dft", "known_error": "On oxides and halides in our tests, it missed measured formation enthalpies by 0.07 eV per atom and volumes by 1% on average. Its competing phases and elements may have used any of our builds. Put on one zero, their energies agreed within 0.13 meV per atom in nine of ten, but about one magnetic run in fifty ended in another state."}, "notes": ["A learned potential took the relaxation's first steps, and DFT finished it. No distortion of lower symmetry was looked for, except any that an order of spins or orbitals brings, so the crystal may be unstable against one.", "The hull is built from a list of measured and predicted phases of these elements, in the same method. Most of those were relaxed by a learned potential and then loosely by DFT, which in a few left the potential's cell as it was.", "In our tests the cohesive energies of 22 transition metals missed by 0.4 eV per atom on average, and a compound carries its elements' errors in proportion.", "A label such as O1 counts that element's sites, in the structure's order.", "The formation energy is relative to fcc Ag, hcp Sc (ferromagnetic in r²SCAN, unlike the real metal; the moments lower that metal by about 40 meV per Sc atom), bcc V and O₂ molecules.", "Our list of phases has no other structure of this formula, so none was compared.", "r²SCAN puts Cu's and Ag's filled d levels too high, so such a compound's gap is typically 0.8 to 1.5 eV too narrow, and can close."], "values": {"formation_energy_eV_per_atom": -2.565, "energy_above_hull_meV_per_atom": 0, "cohesive_energy_eV_per_atom": 5.85, "band_gap_eV": 2.11, "gap_is_direct": false, "least_direct_gap_eV": 2.31, "density_g_per_cm3": 4.05, "volume_Å3_per_atom": 13.66, "magnetic_order": "none", "dimensions_of_bonding": 3, "is_polar": true, "nearest_neighbours_Å": {"V–O": 1.68, "Sc–O": 2.08, "Ag–O": 2.33}, "neighbours": {"Ag": "8 O (4 at 2.33 to 2.37 and 4 at 2.98 to 3.06 Å)", "Sc": "6 O (2 at 2.08, 2 at 2.10 and 2 at 2.13 Å) [ScO₆ octahedron, angles 83 to 101°]", "V": "4 O at 1.68 to 1.78 Å [VO₄ tetrahedron]", "O1": "2 V at 1.78 Å (139° apart) and 2 Ag at 2.98 Å", "O2 and O4": "1 V at 1.69 to 1.70 Å, 1 Sc at 2.10 to 2.13 Å and 1 Ag at 2.33 to 2.37 Å", "O3": "1 V at 1.68 Å and 1 Sc at 2.08 Å (V–O–Sc 157°)"}, "shortest_distances_of_other_pairs_Å": {"Ag–V": 3.2, "V–V": 3.34, "Ag–Sc": 3.36, "Sc–V": 3.45}, "lowest_mixture_of_other_formulas": [{"formula": "ScVO4", "space_group": "I4_1/amd", "share_of_atoms": 0.545, "formation_energy_eV_per_atom": -3.138, "structure_is_from": "the Materials Project"}, {"formula": "AgVO3", "space_group": "Cm", "share_of_atoms": 0.455, "formation_energy_eV_per_atom": -1.854, "structure_is_from": "the Materials Project"}], "energy_above_that_mixture_meV_per_atom": -10}, "structure": {"cell": {"a": 7.296, "b": 8.554, "c": 4.951, "beta": 103.48}, "sites": [["Ag", "2a", 0, 0, 0], ["Sc", "2a", 0, 0.6077, 0], ["V", "4c", 0.2082, 0.2661, 0.4141], ["O", "2b", 0, 0.1931, 0.5], ["O", "4c", 0.1252, 0.7846, 0.2859], ["O", "4c", 0.1613, 0.4393, 0.2528], ["O", "4c", 0.2239, 0.635, 0.8028]], "relaxed_in": "r²SCAN", "before_relaxation": {"source": "a calculated one from the Open Quantum Materials Database", "space_group": "C2", "cell": {"a": 7.2, "b": 8.612, "c": 4.935, "beta": 103.01}, "sites": [["Ag", "2a", 0, 0, 0], ["Sc", "2a", 0, 0.6079, 0], ["V", "4c", 0.2104, 0.2695, 0.414], ["O", "2b", 0, 0.1908, 0.5], ["O", "4c", 0.1193, 0.7877, 0.2831], ["O", "4c", 0.1622, 0.4451, 0.256], ["O", "4c", 0.2266, 0.6356, 0.8093]]}}, "notes_on_the_results": {"notes": ["Through its 8 O, Ag shares edges with 3 Sc and 2 V, and corners with 2 Ag and 6 V. Through its 6 O, Sc shares edges with 3 Ag, and corners with 6 V. Through its 4 O, V shares an edge with 1 Ag, and corners with 3 Ag, 3 Sc and 1 V (V–O–V 139°).", "The relaxed crystal is itself among the listed phases, one from OQMD.", "No moments survive from a start with parallel spins.", "The band gap is indirect, from the zone-boundary point k = (0, 0, 0.5) to a point near k = (0.47, 0, 0). The least direct gap lies at a point near k = (0.5, 0, 0.04). Here k is in the reciprocal axes of the conventional cell."]}, "run_times": {"relaxation_and_ground_state": ["The learned potential PET-OMat, first guess at the structure, which DFT may not use (11 atoms): 8 s on 4 vCPUs (Intel Xeon).", "r²SCAN single point, 2 runs (11 atoms): 11 s (60 k-points, spin-polarised) and 22 s (288 k-points) on 4 vCPUs (AMD EPYC).", "r²SCAN relaxation (11 atoms, 60 k-points, 7 steps): 19 s on 4 vCPUs (AMD EPYC).", "r²SCAN single point with band energies, 2 runs (11 atoms, 60 k-points): 10 s (bands at 16 k-points) and 19 s (bands at 115 k-points) on 4 vCPUs (AMD EPYC).", "Together these used 5.9 vCPU-minutes."]}}